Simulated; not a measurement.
{"formula": "Cr2PaSbO8", "space_group": "I-4m2", "property": "band gap", "method": {"name": "HSE06, without phonons or spin–orbit coupling, but for the values that name the coupling", "program": "dft", "known_error": "In our tests on 44 magnetic insulators of 3d metals, HSE06 missed the measured gap, mostly an edge of absorption, by 0.7 eV on average, and was usually too wide."}, "notes": ["The least direct gap is taken within one spin.", "HSE06 can hold up moments and open a false gap in a compound that is really a metal, as many with one d electron or a mixed valence are.", "That is with the moments along c, and is only an estimate, since a magnet's band edges may be other states in the two methods.", "Coordinates of k are in the reciprocal axes of the conventional cell.", "The remaining notes are on the crystal's structure and ground state.", "Few compounds of Pa have been made, so a missing competing phase is likelier than usual.", "r²SCAN+U can choose the wrong magnetic order, or give one to a crystal that really has none."], "caution": "The crystal's structure or ground state is in some doubt; see the notes after the results.", "structure": {"cell": {"a": 7.04, "c": 6.468}, "sites": [["Cr", "2a", 0, 0, 0], ["Cr", "2c", 0, 0.5, 0.25], ["Pa", "2b", 0, 0, 0.5], ["Sb", "2d", 0, 0.5, 0.75], ["O", "8i", 0.18, 0, 0.1907], ["O", "8i", 0.3126, 0, 0.5692]], "relaxed_in": "r²SCAN+U (U = 1 eV on Cr)", "starting_structure": "a calculated one from the Alexandria database"}, "values": {"band_gap_eV": 1.53, "gap_type": "indirect", "valence_top_at": "zone-boundary point k = (0.5, 0.5, 0)", "conduction_bottom_at": "Γ", "least_direct_gap_eV": 1.67, "least_direct_gap_at": "Γ", "band_gap_with_spin_orbit_eV": 1.53, "sizes_of_the_largest_moments_within_atomic_spheres_μB": {"Cr": 1.54}}, "ground_state": {"method": "r²SCAN+U", "program": "dft", "energy_above_hull_meV_per_atom": 324, "band_gap_eV": 0.42, "band_gap_with_spin_orbit_eV": 0.42, "magnetic_order": "ferromagnetic", "kind_of_order_is_decided_in_this_method": false}, "notes_on_the_results": {"notes": ["Both edges belong to the majority spin.", "Spin–orbit coupling doesn't change the gap in r²SCAN+U on this structure, and so is taken not to change HSE06's.", "The coupling changes the ground state's gap by at most a third, and on average narrows its direct gaps by under a third of the least one, so the bands are taken not to be inverted by it.", "The remaining notes are on the crystal's structure and ground state.", "The magnetic order is undecided, since the lowest states are too close to rank with confidence.", "The gap depends on the order: in r²SCAN+U and on the same k-points, another state, with opposed spins and no net moment, has a gap that is 0.20 eV wider."]}, "run_times": {"this_property": ["HSE06 single point with band energies (12 atoms, 45 k-points, bands at 8 k-points, spin-polarised): 10 min on 16 vCPUs (Intel Xeon)."]}}